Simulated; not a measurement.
{"formula": "CeRu4P12", "space_group": "Im-3", "property": "relaxed structure and ground state", "method": {"name": "r²SCAN", "program": "VASP 6.6.1", "in_general": "The crystal is relaxed with density functional theory in VASP, a plane-wave PAW code, using r²SCAN, a meta-GGA functional, with spin. DFT starts from a learned potential's guess (PET-MAD or PET-OMat) where that lies near the starting structure, and from the starting structure too where the guess goes far. A few collinear magnetic orders are tried wherever a moment survives, and the relaxation keeps the starting symmetry unless such an order lowers it. All this is at 0 K, for perfectly ordered crystals, without zero-point energy, spin–orbit coupling, a Hubbard U or long-range dispersion forces. VASP gives the energies, forces and stresses, and our own optimiser moves the atoms and the cell, with the stress corrected for the finite cutoff."}, "notes": ["r²SCAN leaves the 4f electron of trivalent Ce at the Fermi level, which can make an insulator a metal. A partly filled 4f shell has several states in r²SCAN, and a calculation can end in one that is up to 0.1 eV per atom above the lowest."], "structure": {"cell": {"a": 8.06}, "sites": [["Ce", "2a", 0, 0, 0], ["Ru", "8c", 0.25, 0.25, 0.25], ["P", "24g", 0, 0.1435, 0.3563]], "relaxed_in": "r²SCAN", "starting_structure": "a calculated one from the Materials Project", "before_relaxation": {"space_group": "Im-3", "cell": {"a": 8.055}, "sites": [["Ce", "2a", 0, 0, 0], ["Ru", "8c", 0.25, 0.25, 0.25], ["P", "24g", 0, 0.1433, 0.3565]]}}, "values": {"volume_Å3_per_atom": 15.4, "density_g_per_cm3": 5.81, "formation_energy_eV_per_atom": -0.766, "cohesive_energy_eV_per_atom": 4.88, "band_gap_eV": 0.32, "least_direct_gap_eV": 0.32, "magnetic_order": "none"}, "notes_on_the_results": {"notes": ["Relaxed CeRu₄P₁₂: space group Im-3, 17 atoms in the primitive cell, 15.40 Å³ per atom, 5.81 g/cm³", "Neighbours: Ce has 12 P at 3.10 Å and 8 Ru at 3.49 Å. Ru has 6 P at 2.35 Å and 2 Ce at 3.49 Å [RuP₆ octahedron, angles 82 to 98°]. P has 2 P at 2.31 and 2.32 Å, 2 Ru at 2.35 Å and 1 Ce at 3.10 Å.", "Formation energy: −0.766 eV per atom, from fcc Ce (space group Fm-3m), hcp Ru (space group P6_3/mmc) and black P (space group Cmce; measured enthalpies usually start from red P or else from white P, which lies higher).", "Magnetism: no moments survive from a start with parallel spins. The first, coarse run had moments, which died in the relaxation.", "Band gap (r²SCAN): 0.32 eV, direct, at Γ."]}, "run_times": {"this_calculation": ["VASP, r²SCAN single point, 3 runs (17 atoms): from 6.0 min (3×3×3 k-mesh, spin-polarised, light settings) to 24 min (128 k-points) on 4 vCPUs, summing to 38 min.", "The learned potential PET-OMat, finite-difference Hessian to precondition DFT's relaxation, 2 runs (17 atoms): 10 to 13 s each on 4 vCPUs (AMD EPYC).", "VASP, r²SCAN relaxation, 2 runs (17 atoms, 5×5×5 k-mesh, spin-polarised, 3 steps): 8.3 to 10 min each on 16 vCPUs.", "VASP, r²SCAN single point with band energies (17 atoms, 5×5×5 k-mesh, bands at 58 k-points): 6.5 min on 16 vCPUs (Intel Xeon).", "Together these used 9.2 vCPU-hours."]}}